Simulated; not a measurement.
{"formula": "CsNiPdF5", "space_group": "Imma", "property": "phonon spectrum", "method": {"name": "harmonic phonons by finite displacements in r²SCAN+U", "program": "The DFT code for the forces and phonopy 4.13 for the interpolation, with our own scripts for the force constants and sums", "known_error": "In our tests of r²SCAN on magnetic insulators, mostly with a U, the highest optical frequency at Γ, without any longitudinal shift, was typically 1% from the measured one and at worst 35% (17 crystals), and the entropy, which lacks the spins' part, up to 22% too low (4)."}, "notes": ["The force constants are from frozen waves at 5 distinct wavevectors, on a superlattice that is at least 12 Å across.", "The LO–TO splitting is from Born charges and ε∞ found by perturbation theory with PBEsol+U, on the crystal as relaxed in PBEsol+U, with a U of 6.2 eV on Ni, so the longitudinal modes and the highest frequency are less sure than the rest.", "The optical frequencies at Γ are without the shift of the longitudinal modes.", "The sums over the modes are given whether or not the crystal survives to each temperature, and leave out anharmonicity, thermal expansion and the spins' part.", "An instability between the calculated wavevectors could be missed, as could a weak one to a uniform strain.", "The Debye temperature is that of a Debye spectrum with the same mean frequency, and can lie far from the usual one, which rests on the sound waves.", "The dispersion's lines are in the reciprocal axes of the conventional cell, and run from Γ up to the wave that doubles the primitive cell. A point with * is interpolated, which is least sure for the lowest branches, and can make a real mode imaginary. At ζ = 0 the longitudinal modes have their shift for that direction.", "Wavevectors q are in the reciprocal axes of the conventional cell.", "The remaining notes are on the crystal's structure and ground state.", "In our tests on five chlorides and bromides, the gap in r²SCAN with a U was up to 1.5 eV too narrow. We have tested no fluoride, whose gap may be several eV too narrow.", "r²SCAN+U can choose the wrong magnetic order, or give one to a crystal that really has none."], "caution": "Some of these results are doubtful; see the notes after them.", "structure": {"cell": {"a": 6.464, "b": 7.544, "c": 10.553}, "sites": [["Cs", "4e", 0, 0.25, 0.6179], ["Ni", "4a", 0, 0, 0], ["Pd", "4c", 0.25, 0.25, 0.25], ["F", "4e", 0, 0.25, 0.9308], ["F", "16j", 0.2291, 0.0638, 0.1196]], "relaxed_in": "r²SCAN+U (U = 2.4 eV on Ni)", "starting_structure": "a calculated one from the Materials Project"}, "values": {"has_imaginary_modes": null, "highest_frequency_cm-1": 593, "optical_frequencies_at_gamma_cm-1": [29, 41, 65, 72, 73, 76, 90, 99, 103, 103, 116, 116, 146, 160, 162, 169, 172, 180, 204, 209, 215, 218, 220, 226, 234, 248, 258, 274, 275, 309, 316, 350, 360, 361, 374, 375, 392, 448, 506, 518, 519, 522, 541, 542, 555], "highest_longitudinal_frequency_at_gamma_cm-1": 575, "frequencies_at_zone_boundary_cm-1": {"q = (0, 0, 1)": [14, 26, 26, 33, 41, 64, 64, 78, 82, 94, 100, 107, 122, 123, 128, 144, 148, 154, 162, 177, 179, 180, 184, 195, 221, 235, 240, 245, 253, 299, 300, 302, 313, 319, 329, 338, 340, 350, 391, 392, 462, 487, 509, 510, 536, 548, 577, 590], "q = (0, 1/2, 1/2)": [27, 38, 44, 56, 57, 61, 62, 71, 80, 80, 101, 102, 109, 119, 124, 128, 149, 161, 168, 168, 191, 203, 204, 209, 214, 218, 244, 255, 256, 263, 269, 296, 306, 315, 331, 335, 361, 368, 396, 400, 463, 506, 509, 519, 525, 542, 553, 593], "q = (1/2, 1/2, 0)": [30, 30, 51, 51, 53, 53, 68, 68, 90, 90, 101, 101, 121, 121, 133, 133, 139, 139, 170, 170, 198, 198, 206, 206, 221, 221, 245, 245, 263, 263, 278, 278, 322, 322, 322, 322, 371, 371, 397, 397, 470, 470, 523, 523, 538, 538, 563, 563], "q = (1/2, 0, 1/2)": [31, 33, 55, 59, 61, 65, 66, 68, 77, 79, 84, 89, 115, 117, 134, 144, 146, 161, 166, 177, 184, 198, 202, 208, 212, 217, 242, 245, 248, 263, 294, 305, 313, 316, 328, 334, 369, 377, 382, 392, 470, 472, 516, 526, 533, 543, 559, 563]}, "dispersion_cm-1": {"(ζ, 0, 0)": {"ζ = 0": [0, 0, 0, 29, 41, 65, 72, 73, 90, 90, 99, 103, 103, 115, 116, 146, 160, 162, 169, 177, 180, 204, 211, 215, 218, 220, 226, 234, 251, 258, 274, 275, 309, 316, 350, 360, 374, 375, 392, 395, 448, 506, 518, 519, 522, 542, 546, 555], "ζ = 1/2*": [25, 33, 35, 40, 56, 64, 67, 68, 77, 95, 98, 101, 104, 109, 138, 149, 157, 158, 160, 174, 178, 188, 204, 205, 221, 224, 237, 247, 259, 262, 284, 291, 315, 317, 336, 344, 356, 383, 387, 392, 454, 500, 515, 516, 524, 539, 563, 566], "ζ = 1": [14, 26, 26, 33, 41, 64, 64, 78, 82, 94, 100, 107, 122, 123, 128, 144, 148, 154, 162, 177, 179, 180, 184, 195, 221, 235, 240, 245, 253, 299, 300, 302, 313, 319, 329, 338, 340, 350, 391, 392, 462, 487, 509, 510, 536, 548, 577, 590]}, "(0, ζ, 0)": {"ζ = 0": [0, 0, 0, 29, 41, 65, 72, 73, 76, 98, 99, 103, 103, 115, 116, 147, 160, 162, 169, 172, 180, 209, 213, 215, 218, 220, 226, 234, 248, 258, 274, 275, 309, 316, 350, 361, 361, 374, 375, 419, 448, 506, 519, 522, 541, 542, 555, 571], "ζ = 1/2*": [18, 23, 40, 48, 63, 68, 71, 74, 76, 79, 99, 107, 111, 126, 127, 129, 146, 151, 163, 172, 183, 199, 203, 214, 226, 229, 233, 251, 256, 272, 274, 287, 300, 306, 337, 350, 359, 361, 392, 411, 462, 477, 510, 529, 539, 546, 565, 578], "ζ = 1": [14, 26, 26, 33, 41, 64, 64, 78, 82, 94, 100, 107, 122, 123, 128, 144, 148, 154, 162, 177, 179, 180, 184, 195, 221, 235, 240, 245, 253, 299, 300, 302, 313, 319, 329, 338, 340, 350, 391, 392, 462, 487, 509, 510, 536, 548, 577, 590]}, "(0, 0, ζ)": {"ζ = 0": [0, 0, 0, 41, 49, 65, 72, 73, 76, 90, 99, 103, 103, 115, 116, 146, 160, 163, 169, 172, 180, 204, 209, 218, 219, 220, 226, 234, 248, 258, 275, 278, 316, 318, 358, 360, 361, 374, 375, 392, 448, 506, 518, 522, 541, 542, 555, 575], "ζ = 1/2*": [16, 34, 37, 40, 57, 62, 69, 69, 78, 85, 89, 103, 108, 109, 144, 147, 150, 158, 163, 174, 182, 191, 199, 200, 218, 223, 240, 243, 265, 273, 275, 286, 306, 332, 342, 352, 354, 359, 384, 392, 464, 479, 508, 530, 538, 551, 561, 583], "ζ = 1": [14, 26, 26, 33, 41, 64, 64, 78, 82, 94, 100, 107, 122, 123, 128, 144, 148, 154, 162, 177, 179, 180, 184, 195, 221, 235, 240, 245, 253, 299, 300, 302, 313, 319, 329, 338, 340, 350, 391, 392, 462, 487, 509, 510, 536, 548, 577, 590]}}, "density_of_states": {"bin_width_cm-1": 40, "percent_of_modes": [6, 12, 11, 9, 9, 10, 8, 7, 6, 7, 1, 3, 4, 7, 3]}, "mean_frequency_cm-1": 244, "mean_frequency_by_element_cm-1": {"Cs": 61, "Ni": 230, "Pd": 191, "F": 295}, "debye_temperature_of_the_mean_frequency_K": 469, "widest_gap_cm-1": 29, "branch_groups": [{"branches": 40, "range_cm-1": [0, 419], "kinetic_energy_percent": {"F": 57, "Cs": 15, "Ni": 15, "Pd": 13}}, {"branches": 8, "range_cm-1": [448, 593], "kinetic_energy_percent": {"F": 88, "Pd": 11}}], "zero_point_energy_meV_per_atom": 45.5, "vibrational_free_energy_meV_per_atom": {"50 K": 45, "100 K": 41, "200 K": 24, "298 K": -2, "600 K": -122, "1000 K": -339}, "vibrational_entropy_J_per_K_mol_atoms": {"50 K": 4.3, "100 K": 10.7, "200 K": 21.5, "298 K": 29.5, "600 K": 45.6, "1000 K": 58.0}, "isochoric_heat_capacity_J_per_K_mol_atoms": {"50 K": 6.3, "100 K": 12.2, "200 K": 18.8, "298 K": 21.6, "600 K": 24.0, "1000 K": 24.6}, "isochoric_specific_heat_at_298_K_J_per_g_K": 0.439, "mean_on_site_force_constant_N_per_m": {"Cs": 37, "Ni": 223, "Pd": 385, "F": 124}, "rms_displacement_along_one_axis_at_298_K_Å": null, "rms_displacement_along_one_axis_at_0_K_Å": null, "rms_displacement_by_axis_at_298_K_Å": null}, "ground_state": {"method": "r²SCAN+U", "program": "dft", "energy_above_hull_meV_per_atom": 0, "magnetic_order": "antiferromagnetic"}, "notes_on_the_results": {"notes": ["The zone's boundary is listed only where a wave doubles the cell. The softest mode there has 53% of its kinetic energy on F, 29% on Cs and 18% on Ni. F moves furthest.", "A mode at Γ or on the zone's boundary is too soft, beside the calculation's noise, to be sure of its frequency or that it's real, so the displacements are unsettled and may be far off, and the sums at 50 to 200 K are less sure than the rest.", "The forces are those of its calculated antiferromagnetic order at 0 K."]}, "run_times": {"this_property": ["r²SCAN+U single point, 69 runs (spin-polarised): from 23 s (16 atoms, 128 k-points) to 2.0 min (32 atoms, 64 k-points) on 16 vCPUs (AMD EPYC), summing to 84 min.", "PBEsol+U single point (16 atoms, 45 k-points, spin-polarised): 13 s on 4 vCPUs (AMD EPYC).", "PBEsol+U single point, 2 runs (16 atoms, spin-polarised): 13 s (144 k-points) and 14 s (192 k-points) on 16 vCPUs (AMD EPYC).", "PBEsol+U relaxation (16 atoms, 72 k-points, spin-polarised, 5 steps): 8 s on 16 vCPUs (AMD EPYC).", "PBEsol+U single point with band energies, 2 runs (16 atoms, 144 k-points, spin-polarised): 12 s (bands at 11 k-points) and 30 s (bands at 164 k-points) on 16 vCPUs (AMD EPYC).", "PBEsol+U DFPT permittivity and Born charges with their ground state (16 atoms, 96 k-points, further k-points of its own for the field's response, spin-polarised): 2.1 min on 16 vCPUs (AMD EPYC).", "phonopy, phonon spectrum and thermal properties from given force constants (16 atoms): 12 s on 4 vCPUs (Intel Xeon).", "phonopy, phonon density of states from given force constants (16 atoms): 6 s on 4 vCPUs (Intel Xeon).", "phonopy, phonon dispersion from given force constants (16 atoms): 2 s on 4 vCPUs (Intel Xeon).", "Together these used 23 vCPU-hours."]}}